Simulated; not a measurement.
{"material": "amorphous Si₇₅Ti₁₉Zn₆ oxide", "family": "silicate glasses and oxynitrides", "design": {"base": "Si", "second": "Zn", "second_percent": 6, "third": "Ti", "third_percent": 19, "fourth": null, "fourth_percent": 0, "nitrogen": 0}, "nominal_atomic_percent": {"O": 65.99, "Si": 25.51, "Ti": 6.46, "Zn": 2.04}, "method": "One cell of this glass, which learned potentials quenched from the melt and DFT then relaxed. One cell's values scatter about the glass's. Springs kept the hot anions from pairing. So fast a quench leaves more disorder than a real glass has, and the composition may really crystallise or unmix. VASP then calculated the cells in r²SCAN+rVV10 at one k-point, without spin. A cell counts as relaxed if no force is over 0.15 eV/Å. A learned potential proposes how the ions follow a strain or a field, and directions in which it slides are pinned. That can leave one cell's modulus a fifth too high. The moduli are Voigt's averages, an upper bound. Neighbours are counted within 1.32 times the cation's usual distance to its three nearest anions, and their means are over the cations. The mean bond length averages each kind of bond's median. The formation energy is from the elements' crystals and molecules, whose runs had their own cutoff and k-meshes, with no correction. The electrons' responses are plain r²SCAN's. The spectrum is of independent electrons on a finer mesh, with the empty bands raised by HSE06's shift. Tauc's line is fitted where α is 30,000 to 200,000 per cm, and no gap is given where it ends well below the cells' lowest transitions. The index is at 633 nm, from ε∞ in a finite field, with that spectrum's dispersion.", "check_against_measurements": {"summary": "Against measurements on dense films and bulk glasses of oxides and oxynitrides, this method's mean error, and its root-mean-square error in a change, were: density 1% low and 5% (45 cases); Young's modulus 18% low and 21% (29 cases); index 1% high and 3% (34 cases); dielectric constant κ 3% low and 37% (76 cases); Tauc gap 13% low and 23% (31 cases, and 1 with no value). Over amorphous materials of all sorts, they were 1% high and 2% for 50 bond lengths, and 1% high and 13% for 53 coordination numbers. No formation energy or thermal conductivity was compared.", "properties": {"density": {"bar": "met", "least_change_taken_as_resolved": "12%"}, "Young's modulus": {"bar": "missed, with an error in a change of 21% (23% among films), against a bar of 11% and 64% for predicting no change", "least_change_taken_as_resolved": "26%"}, "refractive index": {"bar": "missed, with an error in a change of 4.1% among films, against a bar of 3.5% and 19% for predicting no change", "least_change_taken_as_resolved": "7%"}, "dielectric constant κ": {"bar": "missed, with an error in a change of 37% (45% among films), against a bar of 15% and 90% for predicting no change", "least_change_taken_as_resolved": "57%"}, "Tauc gap": {"bar": "missed, with an error in a change of 23%, against a bar of 9% and 39% for predicting no change", "least_change_taken_as_resolved": "26%"}, "mean bond length": {"bar": "missed, with an error in a change of 2.7% among films, against a bar of 2% and 22% for predicting no change", "least_change_taken_as_resolved": "4%"}, "mean coordination number": {"bar": "missed, with an error in a change of 13% (15% among films), against a bar of 10% and 69% for predicting no change", "least_change_taken_as_resolved": "17%"}}}, "atoms_in_the_cell": {"O": 64, "Si": 25, "Ti": 6, "Zn": 2}, "density_g_per_cm3": 2.721, "youngs_modulus_gpa": 75.529, "mean_coordination": 4.152, "mean_bond_length_angstrom": 1.685, "formation_energy_ev_per_atom": -2.96, "static_dielectric_constant": 5.802, "refractive_index": 1.643, "tauc_gap_ev": 4.587, "bulk_modulus_gpa": 39.549, "shear_modulus_gpa": 31.957, "electronic_dielectric_constant": 2.641, "hse06_gap_between_levels_at_gamma_ev": 4.574, "failures": [], "structure_from_the_learned_potential": {"cubic_cell_side_angstrom": 10.943, "positions_angstrom": {"O": [[6.014, 1.268, 4.03], [4.706, 7.685, 6.906], [8.796, 6.06, 3.65], [0.906, 8.876, 2.03], [7.435, 4.87, 10.166], [7.219, 2.059, 9.608], [6.989, 7.982, 2.771], [0.689, 5.548, 2.125], [5.073, 7.137, 4.346], [4.177, 3.406, 3.85], [2.262, 5.027, 4.153], [9.111, 2.521, 3.903], [9.715, 4.922, 0.442], [4.559, 5.288, 2.085], [1.432, 0.762, 6.587], [6.84, 6.904, 8.466], [5.673, 2.812, 1.888], [7.073, 4.349, 7.715], [2.669, 2.975, 5.884], [9.364, 8.782, 3.927], [8.838, 10.337, 5.916], [2.772, 9.895, 0.552], [3.143, 3.25, 1.317], [7.45, 8.694, 10.796], [5.381, 7.08, 0.338], [0.034, 2.985, 1.875], [7.344, 5.701, 1.596], [0.801, 9.541, 4.718], [10.345, 0.707, 2.687], [4.047, 0.491, 2.341], [5.163, 8.901, 9.473], [1.023, 1.797, 4.213], [4.912, 2.036, 8.205], [0.499, 6.709, 7.295], [1.474, 9.192, 7.442], [9.879, 9.197, 10.115], [1.345, 7.814, 10.546], [9.371, 5.129, 6.153], [9.722, 0.809, 10.91], [6.871, 9.907, 7.563], [7.721, 0.91, 1.87], [10.785, 4.128, 4.113], [3.447, 0.654, 4.833], [7.488, 1.483, 6.843], [8.041, 3.254, 1.404], [3.073, 7.388, 1.472], [2.947, 2.77, 9.668], [3.051, 0.248, 8.559], [9.18, 6.003, 8.501], [4.465, 0.883, 10.674], [1.148, 4.222, 10.796], [0.378, 6.769, 4.545], [9.408, 7.819, 6.44], [9.249, 9.823, 1.573], [4.098, 5.246, 5.901], [7.132, 3.915, 4.226], [2.719, 7.529, 5.421], [0.583, 0.083, 9.092], [5.358, 9.695, 1.002], [3.524, 5.293, 10.652], [9.202, 7.406, 1.327], [5.226, 9.732, 3.993], [7.121, 8.395, 5.309], [9.049, 0.117, 8.433]], "Si": [[8.134, 4.658, 0.657], [8.683, 8.819, 5.387], [3.314, 4.154, 4.993], [3.842, 1.475, 9.256], [0.14, 4.411, 1.087], [4.112, 10.723, 0.895], [4.7, 0.33, 3.829], [7.622, 5.502, 8.7], [5.843, 8.567, 10.906], [6.074, 8.365, 4.055], [8.103, 6.842, 2.411], [10.042, 10.778, 9.635], [2.156, 1.514, 5.352], [9.212, 0.502, 1.477], [10.693, 2.404, 3.378], [9.85, 6.361, 7.078], [2.006, 8.471, 0.874], [4.104, 6.276, 0.892], [8.952, 8.707, 0.424], [1.644, 10.765, 7.887], [4.171, 6.848, 5.65], [2.715, 3.877, 10.812], [0.78, 5.438, 3.735], [4.381, 3.692, 2.274], [8.036, 0.019, 7.188]], "Ti": [[6.657, 2.568, 8.07], [8.856, 4.466, 4.546], [10.788, 9.698, 3.218], [7.156, 2.436, 3.167], [1.081, 8.006, 5.743], [5.978, 8.379, 7.956]], "Zn": [[1.035, 7.813, 8.797], [6.757, 1.995, 0.435]]}}, "structure_relaxed_by_dft": {"cubic_cell_side_angstrom": 10.938, "positions_angstrom": {"O": [[6.013, 1.273, 4.03], [4.707, 7.684, 6.898], [8.8, 6.053, 3.649], [0.91, 8.872, 2.036], [7.417, 4.885, 10.168], [7.214, 2.071, 9.589], [6.991, 7.985, 2.76], [0.684, 5.55, 2.124], [5.081, 7.128, 4.333], [4.182, 3.395, 3.86], [2.262, 5.016, 4.145], [9.098, 2.52, 3.894], [9.7, 4.913, 0.446], [4.567, 5.284, 2.101], [1.433, 0.754, 6.583], [6.836, 6.93, 8.479], [5.664, 2.804, 1.872], [7.057, 4.372, 7.703], [2.66, 2.975, 5.887], [9.367, 8.782, 3.918], [8.84, 10.336, 5.918], [2.778, 9.89, 0.562], [3.123, 3.257, 1.339], [7.454, 8.693, 10.782], [5.391, 7.077, 0.348], [0.032, 2.985, 1.868], [7.334, 5.689, 1.608], [0.794, 9.548, 4.73], [10.327, 0.709, 2.689], [4.048, 0.501, 2.343], [5.149, 8.911, 9.484], [1.021, 1.789, 4.207], [4.914, 2.023, 8.19], [0.504, 6.709, 7.285], [1.478, 9.177, 7.437], [9.884, 9.186, 10.108], [1.352, 7.81, 10.546], [9.377, 5.127, 6.147], [9.715, 0.801, 10.907], [6.836, 9.932, 7.537], [7.698, 0.894, 1.861], [10.774, 4.12, 4.11], [3.448, 0.655, 4.837], [7.5, 1.507, 6.824], [8.029, 3.236, 1.398], [3.08, 7.382, 1.485], [2.962, 2.758, 9.68], [3.053, 0.233, 8.562], [9.168, 6.007, 8.499], [4.489, 0.876, 10.668], [1.152, 4.228, 10.786], [0.37, 6.763, 4.551], [9.412, 7.817, 6.432], [9.244, 9.811, 1.57], [4.096, 5.247, 5.903], [7.124, 3.913, 4.214], [2.722, 7.53, 5.396], [0.575, 0.084, 9.072], [5.367, 9.689, 1.021], [3.544, 5.281, 10.658], [9.2, 7.39, 1.32], [5.222, 9.729, 3.997], [7.126, 8.39, 5.299], [9.019, 0.106, 8.441]], "Si": [[8.12, 4.649, 0.66], [8.686, 8.818, 5.38], [3.315, 4.15, 4.997], [3.851, 1.463, 9.252], [0.14, 4.413, 1.081], [4.121, 10.717, 0.902], [4.699, 0.332, 3.831], [7.606, 5.516, 8.699], [5.847, 8.566, 10.909], [6.076, 8.364, 4.047], [8.101, 6.836, 2.411], [10.032, 10.768, 9.627], [2.153, 1.512, 5.35], [9.197, 0.495, 1.478], [10.686, 2.403, 3.373], [9.85, 6.358, 7.074], [2.012, 8.466, 0.884], [4.116, 6.271, 0.905], [8.955, 8.694, 0.42], [1.646, 10.75, 7.88], [4.175, 6.849, 5.638], [2.719, 3.873, 10.815], [0.777, 5.432, 3.735], [4.379, 3.687, 2.283], [8.024, 0.031, 7.181]], "Ti": [[6.65, 2.582, 8.047], [8.846, 4.461, 4.547], [10.792, 9.702, 3.221], [7.15, 2.433, 3.156], [1.082, 8.006, 5.731], [5.957, 8.399, 7.963]], "Zn": [[1.043, 7.798, 8.793], [6.721, 1.978, 0.417]]}}, "run_times": ["melt and quench on the learned potential PET-MAD-S 1.6 (with VASP's single points, to correct its pressure), 6 runs (97 to 100 atoms): 5,844 to 6,441 s each on 4 vCPUs (AMD EPYC).", "r²SCAN+rVV10 relaxation in VASP, 6 runs (97 to 100 atoms): 551 to 1,264 s each on 16 vCPUs (AMD EPYC, Intel Xeon).", "r²SCAN response to a field in VASP, 4 runs (97 to 100 atoms): 991 to 2,124 s each on 16 vCPUs (AMD EPYC, Intel Xeon).", "r²SCAN+rVV10 force constants in VASP, 4 runs (97 to 100 atoms): 1,190 to 1,680 s each on 16 vCPUs (AMD EPYC).", "r²SCAN+rVV10 elastic constants in VASP, 6 runs (97 to 100 atoms): 1,952 to 2,850 s each on 16 vCPUs (AMD EPYC, Intel Xeon).", "HSE06 levels in VASP, 4 runs (97 to 100 atoms): 150 to 243 s each on 16 vCPUs (AMD EPYC, Intel Xeon).", "r²SCAN optical spectrum in VASP, 4 runs (97 to 100 atoms): 570 to 706 s each on 16 vCPUs (AMD EPYC, Intel Xeon).", "r²SCAN response to a field in VASP (again, by damped steps, as the Born charges had missed their sum rule), 3 runs (100 atoms): 1,941 to 2,427 s each on 16 vCPUs (AMD EPYC)."]}